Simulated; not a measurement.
{"formula": "KYP2O7", "space_group": "Cmcm", "property": "elastic stiffness", "method": {"name": "r²SCAN, from the stresses under strains of about 1% with the atoms relaxed, at 0 K", "program": "dft", "known_error": "In our tests of r²SCAN on semiconductors and insulators without moments, the bulk modulus was typically 6% from the measured one (167 crystals), and the shear modulus 4%, mostly too high (57)."}, "notes": ["The constants are the independent ones, in Voigt's notation, with x along a and y in the plane of a and b.", "The remaining notes are on the crystal's structure and ground state.", "The gap in r²SCAN is typically 20 to 30% too narrow, by our tests."], "caution": "Some of these results are doubtful; see the notes after them.", "values": {"bulk_modulus_GPa": null, "shear_modulus_GPa": null, "young_modulus_GPa": null, "poisson_ratio": null, "elastically_stable": false, "elastic_constants_GPa": {"C11": 138, "C12": 25.0, "C13": 48.3, "C22": 70.1, "C23": 8.2, "C33": 69.4, "C44": 24.1, "C55": -5.1, "C66": 26.9}, "density_g_per_cm3": 3.1}, "structure": {"cell": {"a": 5.744, "b": 9.21, "c": 12.212}, "sites": [["K", "4c", 0, 0.3027, 0.25], ["Y", "4a", 0, 0, 0], ["P", "8f", 0, 0.3574, 0.6293], ["O", "4c", 0, 0.719, 0.25], ["O", "8f", 0, 0.2301, 0.552], ["O", "16h", 0.2197, 0.4486, 0.6242]], "relaxed_in": "r²SCAN", "starting_structure": "a calculated one from the Materials Project"}, "ground_state": {"method": "r²SCAN", "program": "dft", "energy_above_hull_meV_per_atom": 14, "magnetic_order": "none"}, "notes_on_the_results": {"notes": ["The crystal is mechanically unstable, and has no moduli: the strain ε₅ lowers its energy."]}, "run_times": {"this_property": ["r²SCAN relaxation in a fixed cell for the elastic constants, 2 runs (22 atoms, 64 k-points): 4 s (6 steps) and 4 s (7 steps) on one H100 GPU.", "r²SCAN relaxation in a fixed cell for the elastic constants, 5 runs (22 atoms, 64 k-points): from 25 s (2 steps) to 1.7 min (6 steps) on 4 vCPUs, summing to 4.3 min.", "Together these used 17 vCPU-minutes and 8 s of an H100."]}}